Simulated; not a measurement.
{"formula": "Y2Ag3Zn", "space_group": "Pmm2", "property": "optical response and colour of a metal", "method": {"name": "r²SCAN", "program": "dft", "known_error": "In our tests on 21 metals, its reflectance near 633 nm missed the measured one by 4 percentage points in the median, but by 19 to 28 in copper, TiN and AuAl₂, and in an earlier test by 38 in VN."}, "notes": ["The spectrum is that of independent particles, without local fields or spin–orbit coupling. The free electrons' damping isn't calculated, but taken as 0.1 eV. The transitions between bands are smeared by 0.1 eV, and their lifetimes, which would smooth peaks and dips, are left out.", "A reflectance is a flat surface's at normal incidence, and the colour is that of its mirror reflection in daylight. They and ε are means over polarisations. The film is free-standing and has that mean ε, and the sunlight is AM1.5G. The sphere is far smaller than the wavelength, and a value for a range is a mean over photon energy.", "r²SCAN puts the filled d bands of Ag too high, so any transitions from them begin too low, in a true metal by some tenths of an eV.", "The lowest plasmon is taken as the first energy at which ε₁ rises through zero with an ε₂ under 2, or under 5 if that zero is sharp. The strongest peak of energy loss can lie far higher. Over 8 eV ε₁ often grazes zero, so the plasmon can be many eV wide, and another zero could have counted. Its energy hasn't been tested against measurement."], "values": {"unscreened_plasma_energy_of_free_electrons_eV": 4.52, "least_unscreened_plasma_energy_over_polarisations_eV": 4.03, "polarisation_of_plasmon_and_onset": "along c", "lowest_plasmon_eV": 11.54, "interband_onset_eV": null, "reflectance_percent": {"450 nm": 47, "550 nm": 71, "633 nm": 74, "650 nm": 74}, "permittivity_at_633_nm": {"ε1": -13, "ε2": 11}, "interband_ε2": {"0.5 eV": 108, "0.75 eV": 59, "1 eV": 33, "1.25 eV": 23, "1.5 eV": 18, "2 eV": 10, "3 eV": 5.9, "5 eV": 5.4}, "plasmonic_quality_−ε1/ε2_at_633_nm": 1.2, "colour_CIELAB": {"L*": 87, "a*": -3, "b*": 19, "C*": 19}, "sunlight_absorbed_by_an_opaque_piece_percent": 29, "daylight_through_a_10_nm_film_percent": 42, "width_of_hyperbolic_range_eV": 0.0, "absorption_of_a_small_sphere_in_water_um2_per_um3": {"400 to 700 nm": 34, "700 to 1350 nm": 4.1}, "mean_interband_ε2_from_800_to_2500_nm": 43}, "structure": {"cell": {"a": 3.455, "b": 4.629, "c": 8.051}, "sites": [["Y", "1a", 0, 0, 0], ["Y", "1b", 0, 0.5, 0.5012], ["Ag", "1c", 0.5, 0, 0.3372], ["Ag", "1c", 0.5, 0, 0.6778], ["Ag", "1d", 0.5, 0.5, 0.1558], ["Zn", "1d", 0.5, 0.5, 0.8302]], "relaxed_in": "r²SCAN", "starting_structure": "a calculated one from the Alexandria database"}, "ground_state": {"method": "r²SCAN", "program": "dft", "energy_above_hull_meV_per_atom": 47, "magnetic_order": "none"}, "notes_on_the_results": {"notes": ["The free electrons' plasma energy is 4.52 eV (4.0 along a, 4.4 along b and 5.1 along c). The plasmon is given for light polarised along c, where the crystal conducts best. That polarisation's ε₁ first rises through zero at 3.62 eV, but with an ε₂ of 4.7 that is too damped to count as a plasmon. With such a loss a zero counts only if its width is under a fifth of its energy, and this one's width is 3.52 eV. The lowest zero that is sharp, or has little loss, is the plasmon at 11.54 eV.", "Up to 8 eV, the mean ε₂ of the transitions between bands has a local peak of 7.2 at 5.6 eV. For light polarised along c, the ε₂ of the transitions between bands is already over 1 at 0.3 eV, the lowest energy that is looked at, so no onset is given. A clear window, in which it stays under 1 just above the plasmon, is looked for only where the plasmon lies under 5 eV.", "At 633 nm, by axis, ε is −12 + 17i along a, −14 + 8.1i along b and −13 + 7.7i along c. Depending on the polarisation, it reflects 67% along a, 78% along b and 78% along c, a contrast of 10 points by the unrounded values.", "Between 0.5 and 5 eV, a small sphere of it in water absorbs with its most prominent peak at 4.04 eV, where its cross-section for each volume is 65 μm² per μm³ and ε is −1.4 + 3.9i for the polarisation that absorbs most. The sphere's plasmon needs ε₁ near −3.5 and a small ε₂.", "From 3.45 eV to 5.27 eV, ε₁ is negative for one polarisation and positive for another, and that is the widest of several such stretches. But to count as hyperbolic it has to be larger in size than ε₂ in both, and no such range is 0.05 eV wide. Within that stretch it comes nearest at 3.80 eV, where ε is −2.4 + 4.0i along a, 1.1 + 5.1i along b and 0.58 + 4.7i along c."]}, "run_times": {"this_property": ["r²SCAN single point with independent-particle optics (6 atoms, 448 k-points, 224-point k-mesh for the optics, 96 bands, k·p interpolation between the k-points): 69 s on 4 vCPUs (AMD EPYC)."]}}